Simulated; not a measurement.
{"formula": "K2S2O6", "space_group": "P321", "property": "Pockels effect", "method": {"name": "r²SCAN perturbation theory for χ⁽²⁾, the Raman tensors, the Born charges and the vibrations at Γ, in a clamped cell at 0 K and at low optical frequency", "program": "The DFT code, with our own scripts for combining those by Veithen, Gonze and Ghosez's formula", "known_error": "In our tests of χ⁽²⁾, from which the electrons' part follows, on 17 crystals with gaps over 1.5 eV in r²SCAN, a main entry was typically 15% from the one measured with infrared light and at worst 3 times it, in NaNO₂, and small entries were far rougher."}, "notes": ["The electrons' response keeps r²SCAN's own gap, which is about 6.1 eV on its k-mesh, though a mesh can miss the band edges. The electrons' part of r doesn't rest on the vibrations, and is given for its own best directions.", "The remaining notes are on the crystal's structure and ground state.", "The gap in r²SCAN is typically 20 to 30% too narrow, by our tests."], "values": {"largest_r_pm_per_V": null, "largest_n3r_pm_per_V": null, "largest_n3r_over_the_permittivity_along_the_field_pm_per_V": null, "largest_electrons_part_pm_per_V": 0.06, "refractive_indices_for_light_polarised": {"across c": 1.458, "along c": 1.519}}, "measured": ["Measured: refractive index 1.43 (single crystal, at 3390 nm, in the basal plane, 298 K).", "Measured: refractive index 1.515 (trigonal, at 589 nm, along c).", "Measured: refractive index 1.455 (single crystal, at 578 nm, in the basal plane, 298 K).", "Measured: refractive index 1.5153 (single crystal, at 589 nm, along c).", "Measured: refractive index 1.456 (trigonal 32, in the basal plane)."], "structure": {"cell": {"a": 9.767, "c": 6.305}, "sites": [["K", "3e", 0.2902, 0, 0], ["K", "3f", 0.616, 0, 0.5], ["S", "2c", 0, 0, 0.3261], ["S", "2d", "1/3", "2/3", 0.2378], ["S", "2d", "1/3", "2/3", 0.8942], ["O", "6g", 0.0257, 0.8702, 0.7345], ["O", "6g", 0.1672, 0.6005, 0.8382], ["O", "6g", 0.2073, 0.5088, 0.2984]], "relaxed_in": "r²SCAN", "starting_structure": "a measured one from the Crystallography Open Database"}, "ground_state": {"method": "r²SCAN", "program": "dft", "energy_above_hull_meV_per_atom": 27, "magnetic_order": "none"}, "notes_on_the_results": {"notes": ["No r is given. A polar vibration, at 27i cm⁻¹, is too near zero to tell whether the crystal would distort, since for such a vibration a real frequency under 29 cm⁻¹ can't be told from an imaginary one. That vibration's kinetic energy is 66% O and 25% K."]}, "run_times": {"this_property": ["r²SCAN DFPT Raman tensors and χ⁽²⁾ with their ground state (30 atoms, 12 k-points, further k-points of its own for the field's response): 1.7 min on 16 vCPUs (Intel Xeon).", "r²SCAN DFPT Γ-point phonons, permittivity and Born charges with their ground state (30 atoms, 36 k-points, further k-points of its own for the field's response): 84 s on 16 vCPUs (AMD EPYC).", "Together these used 50 vCPU-minutes."]}}